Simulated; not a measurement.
{"formula": "Si2CN4", "space_group": "Aea2", "property": "a dopant's or impurity's charge states, levels and formation energy", "of": {"defect": "Ru on C's site"}, "series": ["Guests on C's site in Si2CN4 (Aea2)", "Ru on C's site in different crystals"], "results": {"r²SCAN": {"method": {"name": "r²SCAN supercell at one k-point, searched from several starting structures in PBEsol, corrected for its size, and set against HSE06's band edges, with the energies of the states that are stable or nearly so from a larger supercell of 168 atoms", "program": "VASP 6.6.1 for the supercells and the alignment of the band edges, and our DFT code for the host's permittivities, gap in HSE06 and competing phases, with our own scripts for the search, the relaxations and the size correction", "known_error": "As it's run here, against 33 measured levels of 4d and 5d metals on a site (21 in Si or Ge), this method was 0.18 eV off on average, or 14% of the gap (35% at worst), and mostly too high, where guessing mid-gap is 26% off. Any that it didn't find in the gap (5) count as at its edge. That passed our mark. The tests of the method as it's run here weren't blind: the calculation, and our rules for which values count, were refined after results on those cases had been seen, though nothing was fitted to them. Formation energies were checked only for 8 interstitial 3d metals in Si, and were 0.43 eV (16%) from measured ones on average, and mostly too low.", "formation_energies": "They are VASP's, all lowered by 0.01 eV, which is our DFT code's difference from it on single points at a charge of −1, each with its own elements. That is because VASP's PAW files here are lighter."}, "values": {"host_band_gap_in_HSE06_eV": 5.77, "stable_charges": [2, 1, 0, -1, -2, -3, -4], "further_charges_may_be_stable": true, "transition_levels": [{"charges": "+2/+1", "above_valence_band_eV": 0.35, "below_conduction_band_eV": 5.42}, {"charges": "+1/0", "above_valence_band_eV": 2.09, "below_conduction_band_eV": 3.68}, {"charges": "0/-1", "above_valence_band_eV": 2.71, "below_conduction_band_eV": 3.06}, {"charges": "-1/-2", "above_valence_band_eV": 4.26, "below_conduction_band_eV": 1.52}, {"charges": "-2/-3", "above_valence_band_eV": 5.09, "below_conduction_band_eV": 0.68}, {"charges": "-3/-4", "above_valence_band_eV": 5.47, "below_conduction_band_eV": 0.31}], "formation_energy_with_fermi_level_at_valence_band_top_eV": {"+2": 2.67, "+1": 3.02, "0": 5.11, "-1": 7.82, "-2": 12.07, "-3": 17.17, "-4": 22.64}, "formation_energy_with_fermi_level_in_mid_gap_eV": 4.93, "growth_for_these_energies": {"chemical_potentials_from_elements_at_0_K_eV": {"Ru": 0.0, "C": 0.0}, "in_equilibrium_with": ["the phases into which the crystal would decompose, in its place", "elemental C", "elemental Ru"]}, "unpaired_electrons": {"+2": 0, "+1": 1, "0": null, "-1": 1, "-2": null, "-3": 1, "-4": 0}, "capture_of_a_carrier": {"charge_before": 0, "captures": "electron", "zero_phonon_line_eV": 3.06, "relaxation_energy_eV": 1.61, "mean_phonon_energy_meV": 50, "huang_rhys_factor": 32.1, "classical_barrier_to_nonradiative_capture_eV": 0.33, "emission_peak_if_radiative_eV": 1.45, "emission_width_at_300_K_eV": 0.77}}, "bader_charges": {"method": "Bader's partition of r²SCAN's density in our DFT code, on VASP's structures and spins, in units of e. They are usually much smaller than formal charges.", "by_the_cell's_charge": {"+2": {"guest": 1.47, "atom_that_it_replaces": 1.94, "nearest_neighbours": [{"element": "N", "count": 2, "mean_charge": -1.02, "in_the_perfect_crystal": -1.81}]}, "+1": {"guest": 1.38, "atom_that_it_replaces": 1.94, "nearest_neighbours": [{"element": "N", "count": 2, "mean_charge": -1.21, "in_the_perfect_crystal": -1.81}]}, "0": {"guest": 1.17, "atom_that_it_replaces": 1.94, "nearest_neighbours": [{"element": "N", "count": 2, "mean_charge": -1.41, "in_the_perfect_crystal": -1.81}]}, "−1": {"guest": 1.21, "atom_that_it_replaces": 1.94, "nearest_neighbours": [{"element": "C", "count": 1, "mean_charge": 1.21, "in_the_perfect_crystal": 1.94}, {"element": "N", "count": 2, "mean_charge": -1.47, "in_the_perfect_crystal": -1.81}]}, "−2": {"guest": 1.01, "atom_that_it_replaces": 1.94, "nearest_neighbours": [{"element": "C", "count": 1, "mean_charge": 1.1, "in_the_perfect_crystal": 1.94}, {"element": "N", "count": 2, "mean_charge": -1.59, "in_the_perfect_crystal": -1.81}]}, "−3": {"guest": 1.1, "atom_that_it_replaces": 1.94, "nearest_neighbours": [{"element": "C", "count": 2, "mean_charge": 1.28, "in_the_perfect_crystal": 1.94}, {"element": "N", "count": 2, "mean_charge": -1.74, "in_the_perfect_crystal": -1.81}]}, "−4": {"guest": 0.99, "atom_that_it_replaces": 1.94, "nearest_neighbours": [{"element": "C", "count": 2, "mean_charge": 1.16, "in_the_perfect_crystal": 1.94}, {"element": "N", "count": 2, "mean_charge": -1.88, "in_the_perfect_crystal": -1.81}]}}}, "second_code": {"method": "Our DFT code repeated the stable states in r²SCAN as single points on VASP's structures and spins, with its own PAW files and its own energies of the elements. It then searched each for a lower electronic state, with the spin free and the atoms held. The structures, the band edges, any change in a larger supercell and any hydrogen-like estimate are taken from the first calculation, so those aren't checked.", "levels_above_valence_band": {"(+2/+1)": {"VASP_eV": 0.35, "dft_eV": 0.35, "difference_as_percent_of_the_gap": 0.0}, "(+1/0)": {"VASP_eV": 2.09, "dft_eV": 2.09, "difference_as_percent_of_the_gap": 0.0}, "(0/−1)": {"VASP_eV": 2.71, "dft_eV": 2.73, "difference_as_percent_of_the_gap": 0.3}, "(−1/−2)": {"VASP_eV": 4.26, "dft_eV": 4.23, "difference_as_percent_of_the_gap": -0.5}, "(−2/−3)": {"VASP_eV": 5.09, "dft_eV": 5.12, "difference_as_percent_of_the_gap": 0.5}, "(−3/−4)": {"VASP_eV": 5.47, "dft_eV": 5.48, "difference_as_percent_of_the_gap": 0.2}}, "formation_energy_from_the_elements_in_mid_gap": {"VASP_eV": 4.94, "dft_eV": 4.93, "difference_as_percent": -0.1}, "search_by_charge": {"+2": "It found no state more than 0.05 eV lower.", "+1": "It found no state more than 0.05 eV lower.", "0": "It found no state more than 0.05 eV lower.", "−1": "It found no state more than 0.05 eV lower.", "−2": "It found no state more than 0.05 eV lower.", "−3": "It found no state more than 0.05 eV lower.", "−4": "It found no state more than 0.05 eV lower."}}, "g0w0": {"method": "Our DFT code ran G₀W₀ from r²SCAN, without spin–orbit coupling, on the host's own cell, with a k-mesh of 3×3×3, and on the defect's closed shells, with the supercell's 84 sites and one k-point. A closed shell's quasiparticle gives the level with the atoms held, and our own code corrects that for the cell's size, taking its charge as a point. VASP's energy of the relaxation that follows is added where an electron leaves, and subtracted where one arrives. A level that takes several electrons at once is the mean of its steps. These levels weren't converged in the cell's size or checked against measurements, and a d or f level can depend strongly on the functional from which G₀W₀ starts.", "host's_gap_eV": 7.07, "levels": {"(+2/+1)": {"r²SCAN's_level_as_percent_of_HSE06's_gap": 6, "G₀W₀'s_level_above_its_valence_band_eV": 0.6, "as_percent_of_its_gap": 9, "steps": [{"from_charge": 2, "to_charge": 1, "G₀W₀'s_level_with_the_atoms_held_eV": 1.21, "r²SCAN's_relaxation_energy_eV": 0.65, "change_in_a_larger_supercell_eV": 0.04}]}, "(−1/−2)": {"r²SCAN's_level_as_percent_of_HSE06's_gap": 74, "G₀W₀'s_level_above_its_valence_band_eV": 4.95, "as_percent_of_its_gap": 70, "steps": [{"from_charge": -2, "to_charge": -1, "G₀W₀'s_level_with_the_atoms_held_eV": 3.95, "r²SCAN's_relaxation_energy_eV": 0.94, "change_in_a_larger_supercell_eV": 0.06}]}, "(−2/−3)": {"r²SCAN's_level_as_percent_of_HSE06's_gap": 88, "G₀W₀'s_level_above_its_valence_band_eV": 5.71, "as_percent_of_its_gap": 81, "steps": [{"from_charge": -2, "to_charge": -3, "G₀W₀'s_level_with_the_atoms_held_eV": 6.78, "r²SCAN's_relaxation_energy_eV": 0.88, "change_in_a_larger_supercell_eV": -0.19}]}, "(−3/−4)": {"r²SCAN's_level_as_percent_of_HSE06's_gap": 95, "G₀W₀'s_level_above_its_valence_band_eV": 6.26, "as_percent_of_its_gap": 89, "steps": [{"from_charge": -4, "to_charge": -3, "G₀W₀'s_level_with_the_atoms_held_eV": 5.6, "r²SCAN's_relaxation_energy_eV": 0.55, "change_in_a_larger_supercell_eV": 0.11}]}}}}, "HSE06": {"method": {"name": "HSE06 supercell at one k-point, with the atoms relaxed from where r²SCAN left them after a search in PBEsol, and also from where the other hybrid did, and corrected for its size, with r²SCAN's changes of energy in a larger supercell of 168 atoms", "program": "Our DFT code, after the semilocal runs in VASP 6.6.1, with our own scripts for the search, the relaxations and the size correction", "known_error": "As it's run here, against 33 measured levels of 4d and 5d metals on a site (21 in Si or Ge), this method was 0.12 eV off on average, or 10% of the gap (32% at worst), and mostly too high, where guessing mid-gap is 26% off. Any that it didn't find in the gap (6) count as at its edge. That passed our mark. The tests of the method as it's run here weren't blind: the calculation, and our rules for which values count, were refined after results on those cases had been seen, though nothing was fitted to them."}, "values": {"host_band_gap_eV": 5.78, "stable_charges": [2, 1, 0, -1, -2, -4], "further_charges_may_be_stable": true, "transition_levels": [{"charges": "+2/+1", "above_valence_band_eV": 0.04, "below_conduction_band_eV": 5.74}, {"charges": "+1/0", "above_valence_band_eV": 1.97, "below_conduction_band_eV": 3.81}, {"charges": "0/-1", "above_valence_band_eV": 2.83, "below_conduction_band_eV": 2.95}, {"charges": "-1/-2", "above_valence_band_eV": 4.18, "below_conduction_band_eV": 1.61}, {"charges": "-2/-4", "above_valence_band_eV": 5.3, "below_conduction_band_eV": 0.48}], "capture_of_a_carrier": {"charge_before": 0, "captures": "electron", "zero_phonon_line_eV": 2.95, "relaxation_energy_eV": 1.4, "mean_phonon_energy_meV": 57, "huang_rhys_factor": 24.7, "classical_barrier_to_nonradiative_capture_eV": 0.43, "emission_peak_if_radiative_eV": 1.55, "emission_width_at_300_K_eV": 0.74}}}, "DD-RSH-CAM": {"method": {"name": "DD-RSH-CAM supercell at one k-point, with the atoms relaxed from where r²SCAN left them after a search in PBEsol, and also from where the other hybrid did, and corrected for its size, with r²SCAN's changes of energy in a larger supercell of 168 atoms", "program": "Our DFT code, after the semilocal runs in VASP 6.6.1, with our own scripts for the search, the relaxations and the size correction", "known_error": "As it's run here, against 31 measured levels of 4d and 5d metals on a site (21 in Si or Ge), this method was 0.17 eV off on average, or 13% of the gap (32% at worst), and mostly too high, where guessing mid-gap is 25% off. Any that it didn't find in the gap (6) count as at its edge. That passed our mark. It gave no value for 2 more. The tests of the method as it's run here weren't blind: the calculation, and our rules for which values count, were refined after results on those cases had been seen, though nothing was fitted to them."}, "values": {"host_band_gap_eV": 7.46, "stable_charges": [2, 1, 0, -1, -2, -4], "further_charges_may_be_stable": true, "transition_levels": [{"charges": "+2/+1", "above_valence_band_eV": 0.6, "below_conduction_band_eV": 6.86}, {"charges": "+1/0", "above_valence_band_eV": 2.62, "below_conduction_band_eV": 4.84}, {"charges": "0/-1", "above_valence_band_eV": 4.15, "below_conduction_band_eV": 3.31}, {"charges": "-1/-2", "above_valence_band_eV": 4.87, "below_conduction_band_eV": 2.59}, {"charges": "-2/-4", "above_valence_band_eV": 6.51, "below_conduction_band_eV": 0.94}], "capture_of_a_carrier": {"charge_before": -1, "captures": "hole", "zero_phonon_line_eV": 4.15, "relaxation_energy_eV": 1.68, "mean_phonon_energy_meV": 75, "huang_rhys_factor": 22.4, "classical_barrier_to_nonradiative_capture_eV": 0.91, "emission_peak_if_radiative_eV": 2.47, "emission_width_at_300_K_eV": 0.88}}}}, "agreement": "The functionals r²SCAN, HSE06 and DD-RSH-CAM agree that this defect can turn positive (a donor level) or negative (an acceptor level), but not on its charges: in r²SCAN it is stable at a charge of +2, +1, 0, −1, −2, −3 and −4; in HSE06 and DD-RSH-CAM at +2, +1, 0, −1, −2 and −4. A level counts here however deep it is, and needn't dope the crystal. Further charges may be stable in each. Of the levels that can be compared, (0/−1) differs most: r²SCAN, HSE06 and DD-RSH-CAM put it 47%, 49% and 56% of the way up their gaps, and differ by 9% of the gap. These results aren't independent: the hybrids start from r²SCAN's structures and spins, or from each other's, and try no other charge, and r²SCAN takes HSE06's band edges. At a charge of −2 the two hybrids ended in different structures. Each tried the other's only where its notes say so, and no value of r²SCAN's comes from either. At a charge of −2 their spins differ, with a net moment of 0 μB in r²SCAN, 0 μB in HSE06 and 2 μB in DD-RSH-CAM.", "formation_energy_from_the_elements_in_mid_gap": {"about": "The guest comes from its element at 0 K, and any atom that it replaces returns to its own, so no compound limits their chemical potentials. The Fermi level is in the middle of HSE06's gap, and each method has its own lowest charge there. The elements have r²SCAN's structures and magnetic orders in each method, but for weak moments and moves worth under 0.05 eV, and any change that r²SCAN found in a larger supercell is added in each. Unless it's noted otherwise, the r²SCAN and rev-vdW-DF2 values are VASP's, shifted by our DFT code's difference from it on single points in r²SCAN. The HSE06 value comes from the same code and supercells as its levels, with no dispersion forces. The rev-vdW-DF2 value comes from single points in VASP on r²SCAN's structures and spins, at each charge within 0.5 eV of the lowest in r²SCAN. HSE06's and rev-vdW-DF2's formation energies haven't been checked against measurements. HSE06's value rests on elemental Ru, and a hybrid is poorly suited to a metal with partly filled d bands.", "r²SCAN": {"program": "VASP, shifted towards our DFT code", "charge": -1, "energy_eV": 4.93}, "HSE06": {"program": "our DFT code", "charge": -1, "energy_eV": 4.97, "by_charge_with_fermi_level_at_valence_band_top_eV": {"+2": 3.02, "+1": 3.06, "0": 5.04, "−1": 7.86, "−2": 12.04, "−4": 22.65}}, "rev-vdW-DF2": {"program": "VASP, shifted towards our DFT code", "charge": -1, "energy_eV": 4.84}, "agreement": {"on_the_sign": "they agree", "spread_eV": 0.13, "spread_as_percent_of_the_mean_size": 3}}, "explaining_quantities": {"about": "These are for the first supercell, and the charges that came out stable, except those whose energy is only an estimate. Each functional relaxes from the last one's structure, and stops once it's predicted to gain under 8 meV more (16 in r²SCAN, after its first step), so distances may be a few hundredths of an Å off its own minimum, or still the last one's. One k-point can split bonds that should be equal, by as much as 6% for a soft centre in a narrow gap, and so a splitting of that size doesn't show a real distortion. A guest's move off its site may be false too. Orbitals are Kohn–Sham ones at the supercell's one k-point, which misses the band edges, and count from that functional's own valence-band top with no correction for the cell's charge, so they aren't transition levels. The nearest atoms needn't all be bonded.", "host_band_edges_on_r²SCAN's_structure_with_the_mean_potentials_aligned": {"r²SCAN": {"valence_band_top_eV": 0.0, "conduction_band_bottom_eV": 4.94}, "HSE06": {"valence_band_top_eV": -0.61, "conduction_band_bottom_eV": 5.17}}, "host_static_permittivity_in_r²SCAN_principal_values": [5.0, 5.1, 8.9], "r²SCAN": {"moments_and_shares": "within VASP's atomic spheres", "nearest_atoms_of_the_replaced_atom_Å": {"N": [1.21, 1.21]}, "by_charge": {"+2": {"nearest_atoms_Å": {"N": [1.7, 1.7]}, "guest_off_its_site_Å": 1.13, "largest_move_of_a_host_atom_Å": 0.65, "the_cell's_moment_μB": 0, "highest_filled_orbital": {"eV": -0.09, "percent_on_the_guest": 0}, "lowest_empty_orbital": {"eV": 0.6, "percent_on_the_guest": 56}}, "+1": {"nearest_atoms_Å": {"N": [1.69, 1.69]}, "guest_off_its_site_Å": 1.02, "largest_move_of_a_host_atom_Å": 0.6, "the_cell's_moment_μB": 1, "moment_on_the_guest_μB": 0.61, "highest_filled_orbital": {"eV": 0.27, "percent_on_the_guest": 54}, "lowest_empty_orbital": {"eV": 1.52, "percent_on_the_guest": 74}}, "0": {"is_settled": false, "nearest_atoms_Å": {"N": [1.73, 1.75]}, "guest_off_its_site_Å": 1.15, "largest_move_of_a_host_atom_Å": 0.49, "the_cell's_moment_μB": 2, "moment_on_the_guest_μB": 1.24, "highest_filled_orbital": {"eV": 1.85, "percent_on_the_guest": 59}, "lowest_empty_orbital": {"eV": 2.76, "percent_on_the_guest": 60}}, "-1": {"nearest_atoms_Å": {"N": [1.74, 1.77], "C": [2.03]}, "guest_off_its_site_Å": 1.19, "largest_move_of_a_host_atom_Å": 0.57, "the_cell's_moment_μB": 1, "moment_on_the_guest_μB": 0.62, "highest_filled_orbital": {"eV": 1.83, "percent_on_the_guest": 55}, "lowest_empty_orbital": {"eV": 2.86, "percent_on_the_guest": 60}}, "-2": {"is_settled": false, "nearest_atoms_Å": {"N": [1.73, 1.77], "C": [1.99]}, "guest_off_its_site_Å": 1.16, "largest_move_of_a_host_atom_Å": 0.65, "the_cell's_moment_μB": 0, "highest_filled_orbital": {"eV": 2.5, "percent_on_the_guest": 69}, "lowest_empty_orbital": {"eV": 3.66, "percent_on_the_guest": 68}}, "-3": {"nearest_atoms_Å": {"N": [1.87, 1.93], "C": [1.99, 2.15]}, "guest_off_its_site_Å": 1.78, "largest_move_of_a_host_atom_Å": 1.17, "the_cell's_moment_μB": 1, "moment_on_the_guest_μB": 0.59, "highest_filled_orbital": {"eV": 2.25, "percent_on_the_guest": 49}, "lowest_empty_orbital": {"eV": 3.3, "percent_on_the_guest": 65}}, "-4": {"nearest_atoms_Å": {"N": [1.91, 2.03], "C": [1.96, 2.11]}, "guest_off_its_site_Å": 1.79, "largest_move_of_a_host_atom_Å": 1.25, "the_cell's_moment_μB": 0, "highest_filled_orbital": {"eV": 2.93, "percent_on_the_guest": 67}, "lowest_empty_orbital": {"eV": 4.3, "percent_on_the_guest": 64}}}}, "HSE06": {"moments_and_shares": "Hirshfeld's and Voronoi's, in our DFT code", "nearest_atoms_of_the_replaced_atom_Å": {"N": [1.2, 1.2]}, "by_charge": {"+2": {"nearest_atoms_Å": {"N": [1.67, 1.67]}, "guest_off_its_site_Å": 1.12, "largest_move_of_a_host_atom_Å": 0.68, "the_cell's_moment_μB": 0, "highest_filled_orbital": {"eV": -0.1, "percent_on_the_guest": 0}, "lowest_empty_orbital": {"eV": 1.41, "percent_on_the_guest": 46}}, "+1": {"nearest_atoms_Å": {"N": [1.67, 1.68]}, "guest_off_its_site_Å": 1.02, "largest_move_of_a_host_atom_Å": 0.61, "the_cell's_moment_μB": 1, "moment_on_the_guest_μB": 0.6, "highest_filled_orbital": {"eV": 0.15, "percent_on_the_guest": 32}, "lowest_empty_orbital": {"eV": 2.53, "percent_on_the_guest": 57}}, "0": {"nearest_atoms_Å": {"N": [1.72, 1.74]}, "guest_off_its_site_Å": 1.15, "largest_move_of_a_host_atom_Å": 0.5, "the_cell's_moment_μB": 2, "moment_on_the_guest_μB": 1.27, "highest_filled_orbital": {"eV": 1.78, "percent_on_the_guest": 42}, "lowest_empty_orbital": {"eV": 3.83, "percent_on_the_guest": 45}}, "-1": {"nearest_atoms_Å": {"N": [1.73, 1.74], "C": [2.0]}, "guest_off_its_site_Å": 1.2, "largest_move_of_a_host_atom_Å": 0.59, "the_cell's_moment_μB": 1, "moment_on_the_guest_μB": 0.62, "highest_filled_orbital": {"eV": 1.83, "percent_on_the_guest": 33}, "lowest_empty_orbital": {"eV": 3.95, "percent_on_the_guest": 45}}, "-2": {"nearest_atoms_Å": {"N": [1.72, 1.75], "C": [1.99]}, "guest_off_its_site_Å": 1.14, "largest_move_of_a_host_atom_Å": 0.64, "the_cell's_moment_μB": 0, "highest_filled_orbital": {"eV": 2.5, "percent_on_the_guest": 39}, "lowest_empty_orbital": {"eV": 4.81, "percent_on_the_guest": 50}}, "-4": {"nearest_atoms_Å": {"N": [1.88, 2.02, 2.34], "C": [1.94, 2.12]}, "guest_off_its_site_Å": 1.79, "largest_move_of_a_host_atom_Å": 1.26, "the_cell's_moment_μB": 0, "highest_filled_orbital": {"eV": 2.78, "percent_on_the_guest": 40}, "lowest_empty_orbital": {"eV": 5.25, "percent_on_the_guest": 42}}}}, "DD-RSH-CAM": {"moments_and_shares": "Hirshfeld's and Voronoi's, in our DFT code", "nearest_atoms_of_the_replaced_atom_Å": {"N": [1.19, 1.19]}, "by_charge": {"+2": {"nearest_atoms_Å": {"N": [1.66, 1.69]}, "guest_off_its_site_Å": 1.06, "largest_move_of_a_host_atom_Å": 0.63, "the_cell's_moment_μB": 0, "moment_on_the_guest_μB": 0.86, "highest_filled_orbital": {"eV": -0.12, "percent_on_the_guest": 0}, "lowest_empty_orbital": {"eV": 2.8, "percent_on_the_guest": 26}}, "+1": {"nearest_atoms_Å": {"N": [1.65, 1.66]}, "guest_off_its_site_Å": 1.02, "largest_move_of_a_host_atom_Å": 0.57, "the_cell's_moment_μB": 1, "moment_on_the_guest_μB": 0.59, "highest_filled_orbital": {"eV": -0.03, "percent_on_the_guest": 16}, "lowest_empty_orbital": {"eV": 4.29, "percent_on_the_guest": 46}}, "0": {"nearest_atoms_Å": {"N": [1.71, 1.72]}, "guest_off_its_site_Å": 1.12, "largest_move_of_a_host_atom_Å": 0.47, "the_cell's_moment_μB": 2, "moment_on_the_guest_μB": 1.38, "highest_filled_orbital": {"eV": 1.55, "percent_on_the_guest": 38}, "lowest_empty_orbital": {"eV": 5.4, "percent_on_the_guest": 45}}, "-1": {"nearest_atoms_Å": {"N": [1.73, 1.73], "C": [2.0]}, "guest_off_its_site_Å": 1.2, "largest_move_of_a_host_atom_Å": 0.59, "the_cell's_moment_μB": 1, "moment_on_the_guest_μB": 0.76, "highest_filled_orbital": {"eV": 1.82, "percent_on_the_guest": 23}, "lowest_empty_orbital": {"eV": 5.58, "percent_on_the_guest": 42}}, "-2": {"nearest_atoms_Å": {"N": [1.76, 1.8], "C": [1.96]}, "guest_off_its_site_Å": 1.26, "largest_move_of_a_host_atom_Å": 0.53, "the_cell's_moment_μB": 2, "moment_on_the_guest_μB": 1.42, "highest_filled_orbital": {"eV": 2.64, "percent_on_the_guest": 30}, "lowest_empty_orbital": {"eV": 6.77, "percent_on_the_guest": 45}}, "-4": {"nearest_atoms_Å": {"N": [1.87, 2.03, 2.32], "C": [1.93, 2.15]}, "guest_off_its_site_Å": 1.8, "largest_move_of_a_host_atom_Å": 1.24, "the_cell's_moment_μB": 0, "highest_filled_orbital": {"eV": 2.7, "percent_on_the_guest": 26}, "lowest_empty_orbital": {"eV": 6.89, "percent_on_the_guest": 42}}}}}, "structure": {"host": {"relaxed_in": "r²SCAN", "relaxed_by": "our DFT code", "cell": {"a": 5.467, "b": 13.926, "c": 4.85}, "sites": [["Si", "8b", 0.097, 0.2023, 0], ["C", "4a", 0, 0, 0.0491], ["N", "8b", 0.0282, 0.0856, 0.0553], ["N", "8b", 0.1257, 0.228, 0.6543]], "starting_structure": "a calculated one from the Materials Project"}, "defect_in_r²SCAN": {"supercell_vectors_Å": [[10.935, 0.0, 0.0], [5.467, -6.963, -7.274], [5.467, 6.963, -7.274]], "the_16_nearest_atoms_from_the_guest_by_charge_Å": {"+2": [["N", 0.14, -1.02, 1.35], ["N", 0.46, 1.55, 0.52], ["N", -1.69, -0.54, -1.19], ["C", -2.33, 0.54, -1.37], ["Si", -0.22, -2.72, 0.82], ["N", -0.29, -2.7, -0.89], ["Si", -1.81, -2.31, -1.64], ["C", 3.03, 0.45, -1.47], ["Si", 0.87, 3.3, 0.69], ["N", 3.13, -0.76, -1.45], ["N", -2.83, 1.6, -1.48], ["N", 2.87, 1.64, -1.42], ["N", -1.73, -2.96, 1.52], ["C", 0.34, 0.47, -3.84], ["N", 0.29, -0.74, -3.83], ["N", 1.04, 3.71, -0.95]], "+1": [["N", 0.45, -1.41, -0.8], ["N", 0.63, 1.41, -0.68], ["N", -1.6, -0.98, 1.24], ["C", -2.17, 0.1, 1.46], ["Si", -0.03, -3.03, -1.15], ["N", -2.56, 1.22, 1.63], ["Si", 1.07, 3.03, -1.11], ["Si", -1.63, -2.77, 1.25], ["C", 3.26, 0.09, 1.55], ["N", -1.55, -3.24, -0.39], ["N", 3.13, 1.29, 1.55], ["N", -0.15, -3.16, 2.03], ["N", 3.38, -1.1, 1.61], ["N", -2.0, -1.15, -3.16], ["C", -2.18, 0.04, -3.27], ["C", 0.5, 0.06, 3.91]], "0, not settled": [["N", 0.62, 1.45, -0.71], ["N", 0.53, -1.41, -0.89], ["N", -1.72, -1.05, 1.13], ["C", -2.22, 0.06, 1.29], ["Si", -0.06, -2.93, -1.28], ["N", -2.64, 1.17, 1.5], ["Si", 1.01, 2.99, -1.26], ["Si", -1.68, -2.81, 1.1], ["C", 3.24, 0.12, 1.4], ["N", 3.1, 1.32, 1.42], ["N", -1.59, -3.25, -0.55], ["N", -0.21, -3.21, 1.88], ["C", 0.46, 0.06, 3.72], ["N", 3.39, -1.07, 1.46], ["N", 0.35, -1.14, 3.73], ["N", 1.15, 3.28, 1.88]], "-1": [["N", 0.65, 1.48, -0.63], ["N", 0.54, -1.39, -0.95], ["C", -1.76, 0.17, 1.0], ["N", -1.51, -1.11, 1.2], ["N", -2.6, 1.03, 1.43], ["Si", 0.03, -2.95, -1.27], ["Si", -1.57, -2.78, 1.11], ["Si", 1.1, 2.98, -1.23], ["C", 3.34, 0.09, 1.39], ["N", -1.49, -3.3, -0.53], ["N", 3.19, 1.29, 1.42], ["C", 0.57, 0.01, 3.7], ["N", -0.11, -3.31, 1.9], ["N", 3.51, -1.1, 1.45], ["N", 0.46, -1.19, 3.75], ["N", 0.69, 1.21, 3.72]], "-2, not settled": [["N", -0.54, -1.57, -0.48], ["N", -0.78, 1.45, -0.65], ["C", 1.57, -0.01, 1.22], ["N", 1.81, 1.26, 1.51], ["N", 2.29, -1.01, 1.68], ["Si", -0.27, 2.96, -1.06], ["Si", -1.26, -2.96, -1.05], ["Si", 1.42, 2.83, 1.3], ["N", 1.25, 3.38, -0.34], ["C", 1.94, 0.0, -3.3], ["Si", 2.46, -2.62, 1.33], ["C", -3.51, -0.02, 1.56], ["N", -3.33, -1.21, 1.58], ["N", -0.09, 3.31, 2.07], ["C", -0.76, 0.01, 3.88], ["N", 1.81, 1.2, -3.35]], "-3": [["N", 0.19, -1.23, -1.39], ["N", 1.01, 1.49, -0.71], ["C", -1.91, 0.02, 0.57], ["C", 0.33, -0.16, 2.12], ["N", -1.94, -1.27, 0.71], ["N", 0.47, 1.08, 2.46], ["N", -2.8, 0.93, 0.77], ["N", 0.31, -1.23, 2.85], ["Si", -0.2, -2.78, -1.89], ["C", 3.29, 0.0, 0.74], ["Si", -1.81, -2.9, 0.45], ["Si", 0.97, 2.77, -1.82], ["N", 3.23, 1.2, 0.76], ["Si", 2.43, 2.68, 0.32], ["N", -0.35, -3.48, 1.2], ["N", 3.43, -1.2, 0.8]], "-4": [["N", 0.15, -1.15, -1.51], ["C", -1.88, 0.05, 0.54], ["N", 1.14, 1.52, -0.7], ["C", 0.37, -0.11, 2.08], ["N", -1.91, -1.25, 0.68], ["N", 0.47, 1.1, 2.62], ["N", -2.82, 0.93, 0.77], ["N", 0.37, -1.21, 2.79], ["Si", -0.19, -2.71, -1.92], ["C", 3.31, 0.0, 0.8], ["Si", -1.79, -2.88, 0.43], ["Si", 1.0, 2.79, -1.82], ["Si", 2.39, 2.61, 0.27], ["N", 3.27, 1.2, 0.85], ["N", -0.35, -3.49, 1.19], ["N", 3.45, -1.21, 0.83]]}}}, "notes": {"on all the methods": ["Charges from +2 to −4 were calculated, in a supercell of 84 atoms whose images lie 10.9 Å apart. There, at one mean-value k-point, away from Γ, VASP relaxed 141 defect structures with PBEsol, and then, with r²SCAN, the best at each charge that the defect held. A relaxation stops, often at its first step in the second functional, once it is predicted to gain under 4 meV more in the first or 8 meV in the second (16 after its first step), and that gain is counted. One that runs out of steps may have up to 50 meV left. The size correction (after Kumagai and Oba) uses a static permittivity of 5.0 to 8.9 by axis. Of the structures in PBEsol, 84 began from random distortions, at charges of +2, +1, 0, −1, −2, −3 and −4. Where PBEsol left other forms near the best there, the lowest few were relaxed in r²SCAN too. Last, eleven in PBEsol began from the best structure of a nearby charge. That stage, with its finds carried to nearby charges, lowered the first supercell's own state by 0.15 eV at +2 and 0.09 eV at −2. Since the first supercell's size can decide between close structures, one more of them, at a charge of −3, was relaxed in r²SCAN in a larger one too. No clearly lower state came of that.", "Only the nearest neighbours are listed, so longer bonds may be left out.", "Every value leaves out spin–orbit coupling, which in r²SCAN hardly changes the host's gap.", "The host was relaxed with its symmetry kept. On a coarser k-mesh that both codes took, VASP's gap with the supercell's PAW files differs from our DFT code's in HSE06 by +0.001 eV (+0.0%), and in DD-RSH-CAM by +0.026 eV (+0.4%).", "DD-RSH-CAM's share of exact exchange comes from the electronic permittivity in r²SCAN, and wasn't made self-consistent. Fitted to the screening in the random-phase approximation on r²SCAN's bands, its inverse range is 1.31 Å⁻¹.", "The search can still miss a lower structure. In 91 settled defects of a random sample, twelve further random starting structures at each charge that they held lowered the least energy at some Fermi level by over 0.1 eV in 11, in r²SCAN's first supercell. The median of those falls was 0.4 eV (17% of the gap), and the largest 1.9 eV. Counting unstable charges too, 27 of 424 states fell by over 0.1 eV. This record's values include no such further random structures.", "At a charge of +2 and −2, the stage with random starts replaced the search's earlier state, for a gain of under 0.5 eV. That earlier state didn't go on to any larger supercell or hybrid, where it could be the lower. ", "To scale any error here, 0.1 eV is 1.7% of this crystal's gap in HSE06. The tests and other runs of ours that the methods' notes cite mostly used earlier builds of the programs."], "on r²SCAN": ["Aligned by the mean electrostatic potential, HSE06's valence-band top lies 0.61 eV below r²SCAN's, and its conduction-band bottom 0.23 eV above r²SCAN's, whose gap is 4.94 eV with the supercell's settings. Unless it is said below, a deep level stays put while those edges move, so its depth changes by that edge's shift.", "With r²SCAN, VASP also relaxed the states that are stable or nearly so in a larger supercell, of 168 atoms whose images lie 13.9 Å apart, and corrected them likewise. That changed their energies by −0.05 eV at +2, −0.01 eV at +1, −0.01 eV at 0, −0.01 eV at −1, +0.05 eV at −2, −0.13 eV at −3 and −0.02 eV at −4. The results include those changes, while the structures and the relaxation that follows a capture are the first cell's. Any other charge takes the change of the nearest one that was repeated. Counting from the valence-band top, the first cell alone gave (+2/+1) at 0.31 eV; (+1/0) at 2.08 eV; (0/−1) at 2.71 eV; (−1/−2) at 4.19 eV; (−2/−3) at 5.28 eV; (−3/−4) at 5.36 eV. A still larger cell might move (−2/−3) and (−3/−4) by up to as much again, either way.", "At a charge of −2, it has 2 N at 1.73 to 1.77 Å and 1 C at 1.99 Å, where C had 2 N at 1.20 Å, and lies 1.2 Å off the site. At a charge of −3, with one unpaired electron and 64% of the atoms' spin on one Ru, it has 2 N at 1.87 to 1.93 Å and 2 C at 1.99 to 2.15 Å, where C had 2 N at 1.20 Å, and lies 1.8 Å off the site, and one N atom has moved 1.2 Å away from the defect's site. At a charge of −1, with one unpaired electron and 74% of the atoms' spin on one Ru, it has 2 N at 1.74 to 1.77 Å and 1 C at 2.03 Å, where C had 2 N at 1.20 Å, and lies 1.2 Å off the site. At a charge of 0, with two unpaired electrons and 75% of the atoms' spin on one Ru, it has 2 N at 1.74 Å, where C had 2 N at 1.20 Å, and lies 1.1 Å off the site. At a charge of −4, it has 2 N at 1.91 to 2.03 Å and 2 C at 1.96 to 2.11 Å, where C had 2 N at 1.20 Å, and lies 1.8 Å off the site, and one N atom has moved 1.2 Å away from the defect's site.", "By these energies the crystal can't form from N₂ at 1000 K and 1 bar (−1.03 eV for N), so, of the growths that its competing phases allow, the one that needs the least of that gas is taken, whether or not it is the best. These energies put the crystal 82 meV per atom above its competing phases of other formulas, so it is taken as level with them, which narrows the chemical potentials' range or fixes them.", "At a charge of 0 the defect can capture an electron from the conduction-band bottom, which frees 3.06 eV. The atoms then move, by 2.6 amu^½ Å in mass-weighted distance, and give 1.61 eV to phonons, so the emission peaks at 1.45 eV. Of that relaxation, 0.30 eV is the correction for the cell's size, mostly for the ions' polarisation beyond it. The motion and its forces are only those within the cell. By the forces that set off that motion, the phonons' mean energy is 50 meV, and so the Huang–Rhys factor is 32. That makes the band 0.67 eV wide at half its height in the cold, and 0.77 eV at 300 K. The two states' parabolas cross 0.33 eV up, which is the classical barrier to capture without light. Any error in HSE06's gap passes into these energies. Stiff modes rule the phonons' mean energy, so the Huang–Rhys factor is a lower bound. This isn't the light of a transition within Ru's own d or f shells, which wasn't calculated. The electron is taken from its band's edge, though by this method it first traps itself in this crystal, by 1.38 eV, which would lower the zero-phonon line by as much. In our tests of an earlier version of this method in GaN, emission peaks were 0.15 to 0.9 eV too low, or 4 to 26% of its gap.", "Where Ru has a partly filled d or f shell, its levels are less sure, since r²SCAN misplaces such a shell. The spin isn't settled, since in the first supercell, with no unpaired electrons the charge of 0 lies only about 0.12 eV higher than with two; and with two unpaired electrons the charge of −2 lies only about 0.06 eV higher than with none. The search stops at a charge of −4, though the defect may have room for more electrons. So a level may be missing, and the formation energy too high where the Fermi level is high.", "With the Fermi level less than 0.11 eV below the conduction-band bottom its energy is below zero, so it would form until it had pushed the Fermi level back. No growth is in equilibrium with so unstable a crystal. ", "The supercell's shape and volume were held, and the strain around this Ru reaches its images, so the formation energies may be too high or too low.", "The size correction reaches 3.7 eV in the first supercell, so the energy at a charge of −3 and −4 is less sure. The level (+2/+1) lies inside r²SCAN's own valence band, and would leave the gap if it moved with that edge to HSE06's. By this method, the last hole at a charge of +2 is bound hardly more deeply, if at all, than one that traps itself in the perfect crystal, which gains 0.30 eV with its self-interaction avoided. So it may belong or pass to the host, and that charge may not be stable. By this method, the last electron at a charge of −2, −3 and −4 is bound hardly more deeply, if at all, than one that traps itself in the perfect crystal, which gains 1.38 eV with its self-interaction avoided. So it may belong or pass to the host, and those charges may not be stable. Its structure at a charge of +2 and +1 isn't described here, and may differ by bonds that are broken or made. HSE06 often makes so wide a gap too narrow, by a few tenths of an eV or, in the widest, by over 2 eV, so levels may lie further from one edge or both than is given, and one just inside the true gap may be missed. The edges' error also passes into the formation energies of charged states, and of those with a shallow or localised carrier.", "The chemical potentials rest on energies at 0 K in r²SCAN, by our DFT code, of the elements, the host and any competing phases, each relaxed within its symmetry and searched for lower magnetic states in small cells. Those phases were picked from lists of known and predicted crystals by earlier calculations and learned potentials' estimates, so one may have been missed. Unmeasured cells that seem to be only the host with a little of the guest weren't counted."], "on HSE06": ["Our DFT code then relaxed the perfect cell and eleven of the defect's structures in HSE06, on the same lattice. The perfect cell's atoms moved by up to 0.01 Å, which gained 0.07 eV, and the defect's structures were given the same moves beforehand. The valence-band top and the gap of 5.78 eV are HSE06's by our DFT code for the crystal's own cell, whose atoms were relaxed likewise, but on a k-mesh and with its symmetry kept. That widened the gap by 0.01 eV.", "At each structure's end our DFT code searched for a lower electronic state, with the net spin free. The atoms were held in that search, so it can miss a state that is lower only once they have moved. For the states that count it found none more than 0.03 eV lower.", "At a charge of +2 the defect was also relaxed from the structure and spin that it has in DD-RSH-CAM, which gave no clearly lower state that it holds tightly. At a charge of −2 the defect was also relaxed from the structure and spin that it has in DD-RSH-CAM, which gave no clearly lower state that it holds tightly.", "With r²SCAN, VASP also relaxed the states that are stable or nearly so in a larger supercell, of 168 atoms whose images lie 13.9 Å apart, and corrected them likewise. That changed their energies by −0.05 eV at +2, −0.01 eV at +1, −0.01 eV at 0, −0.01 eV at −1, +0.05 eV at −2, −0.13 eV at −3 and −0.02 eV at −4. HSE06 wasn't run in that cell, and its energies at those charges are given the same changes. A still larger cell might move a level by up to as much again, either way. Any other charge takes the change of the nearest one that was repeated.", "As the Fermi level rises through the gap, the defect's charge goes from +2 to +1, then 0, then −1, then −2, then −4. (+2/+1) lies 0.04 eV above the valence-band top and 5.74 eV below the conduction-band bottom. (+1/0) lies 1.97 eV above the valence-band top and 3.81 eV below the conduction-band bottom. (0/−1) lies 2.83 eV above the valence-band top and 2.95 eV below the conduction-band bottom. (−1/−2) lies 4.18 eV above the valence-band top and 1.61 eV below the conduction-band bottom. (−2/−4) lies 5.30 eV above the valence-band top and 0.48 eV below the conduction-band bottom. It takes more than one electron at once, but there the charge −3 lies 0.01 eV higher, so near that a negative U isn't shown.", "Counting from the valence-band top, the study from r²SCAN's energies, in HSE06's gap of 5.77 eV on r²SCAN's structure, has (+2/+1) at 0.35 eV; (+1/0) at 2.09 eV; (0/−1) at 2.71 eV; (−1/−2) at 4.26 eV; (−2/−3) at 5.09 eV; (−3/−4) at 5.47 eV.", "At a charge of −2, it has 2 N at 1.72 to 1.75 Å and 1 C at 1.99 Å, where C had 2 N at 1.20 Å, and lies 1.1 Å off the site. At a charge of −1, with one unpaired electron and 62% of the atoms' spin on one Ru, it has 2 N at 1.74 Å and 1 C at 2.00 Å, where C had 2 N at 1.20 Å, and lies 1.2 Å off the site. At a charge of 0, with two unpaired electrons and 64% of the atoms' spin on one Ru, it has 2 N at 1.73 Å, where C had 2 N at 1.20 Å, and lies 1.1 Å off the site. At a charge of −4, it has 2 N at 1.88 to 2.02 Å and 2 C at 1.94 to 2.12 Å, where C had 2 N at 1.20 Å, and lies 1.8 Å off the site, and one N atom has moved 1.3 Å away from the defect's site. At a charge of +1, with one unpaired electron and 60% of the atoms' spin on one Ru, it has 2 N at 1.68 Å, where C had 2 N at 1.20 Å, and lies 1.0 Å off the site.", "The defect's own relaxation in HSE06 gained 0.05 eV at +2, 0.02 eV at +1, 0.02 eV at 0, 0.03 eV at −1, 0.02 eV at −2, 0.03 eV at −3 and 0.05 eV at −4.", "At a charge of 0 the defect can capture an electron from the conduction-band bottom, which frees 2.95 eV. The atoms then move, by 2.8 amu^½ Å in mass-weighted distance, and give 1.40 eV to phonons, so the emission peaks at 1.55 eV. Of that relaxation, 0.30 eV is the correction for the cell's size, mostly for the ions' polarisation beyond it. The motion and its forces are only those within the cell. By the forces that set off that motion, the phonons' mean energy is 57 meV, and so the Huang–Rhys factor is 25. That makes the band 0.66 eV wide at half its height in the cold, and 0.74 eV at 300 K. The two states' parabolas cross 0.43 eV up, which is the classical barrier to capture without light. Any error in HSE06's gap passes into these energies. Stiff modes rule the phonons' mean energy, so the Huang–Rhys factor is a lower bound. This isn't the light of a transition within Ru's own d or f shells, which wasn't calculated. This hybrid's light, as it's calculated here, wasn't checked against measurement.", "Where Ru has a partly filled d or f shell, its levels are less sure, since its starting structures and spins come from semilocal functionals, and a hybrid too can misplace such a shell. That near the valence-band top, and at so high a charge, (+2/+1) may not lie in the gap at all, given the error of the correction for the cell's size. The search stops at a charge of −4, though the defect may have room for more electrons. So a level may be missing where the Fermi level is high.", "In the study in r²SCAN, the last hole at a charge of +2 is bound hardly more deeply, if at all, than one that traps itself in the perfect crystal, which gains 0.30 eV with its self-interaction avoided. So it may belong or pass to the host, and that charge may not be stable. In the study in r²SCAN, the last electron at a charge of −2 and −4 is bound hardly more deeply, if at all, than one that traps itself in the perfect crystal, which gains 1.38 eV with its self-interaction avoided. So it may belong or pass to the host, and those charges may not be stable. HSE06 often makes so wide a gap too narrow, by a few tenths of an eV or, in the widest, by over 2 eV, so levels may lie further from one edge or both than is given, and one just inside the true gap may be missed."], "on DD-RSH-CAM": ["Our DFT code then relaxed the perfect cell and ten of the defect's structures in DD-RSH-CAM, on the same lattice. The perfect cell's atoms moved by up to 0.05 Å, which gained 0.36 eV, and the defect's structures were given the same moves beforehand. The valence-band top and the gap of 7.46 eV are DD-RSH-CAM's by our DFT code for the crystal's own cell, whose atoms were relaxed likewise, but on a k-mesh and with its symmetry kept. That widened the gap by 0.04 eV. DD-RSH-CAM's share of exact exchange falls from 100% at short range to 30% at long range, which is the inverse of the crystal's electronic permittivity, and is half way between at 0.4 Å.", "At each structure's end our DFT code searched for a lower electronic state, with the net spin free. The atoms were held in that search, so it can miss a state that is lower only once they have moved. At a charge of +2 the state that counts is that search's, with opposed moments and no net spin, and lies 0.07 eV below the state with no net spin from which the search began, which is part of its gain on relaxing.", "At a charge of +2 the defect was also relaxed from the structure and spin that it has in HSE06, which gave no clearly lower state that it holds tightly.", "With r²SCAN, VASP also relaxed the states that are stable or nearly so in a larger supercell, of 168 atoms whose images lie 13.9 Å apart, and corrected them likewise. That changed their energies by −0.05 eV at +2, −0.01 eV at +1, −0.01 eV at 0, −0.01 eV at −1, +0.05 eV at −2, −0.13 eV at −3 and −0.02 eV at −4. DD-RSH-CAM wasn't run in that cell, and its energies at those charges are given the same changes. A still larger cell might move a level by up to as much again, either way. Any other charge takes the change of the nearest one that was repeated.", "As the Fermi level rises through the gap, the defect's charge goes from +2 to +1, then 0, then −1, then −2, then −4. (+2/+1) lies 0.60 eV above the valence-band top and 6.86 eV below the conduction-band bottom. (+1/0) lies 2.62 eV above the valence-band top and 4.84 eV below the conduction-band bottom. (0/−1) lies 4.15 eV above the valence-band top and 3.31 eV below the conduction-band bottom. (−1/−2) lies 4.87 eV above the valence-band top and 2.59 eV below the conduction-band bottom. (−2/−4) lies 6.51 eV above the valence-band top and 0.94 eV below the conduction-band bottom. It takes more than one electron at once (negative U), and there the charge −3 lies 0.37 eV higher.", "Counting from the valence-band top, the study from r²SCAN's energies, in HSE06's gap of 5.8 eV, has (+2/+1) at 0.35 eV; (+1/0) at 2.09 eV; (0/−1) at 2.71 eV; (−1/−2) at 4.26 eV; (−2/−3) at 5.09 eV; (−3/−4) at 5.47 eV. That puts (+2/+1) 5.42 eV, (+1/0) 3.68 eV, (0/−1) 3.06 eV, (−1/−2) 1.52 eV, (−2/−3) 0.68 eV and (−3/−4) 0.31 eV below HSE06's conduction-band bottom.", "At a charge of −2, with two unpaired electrons and 68% of the atoms' spin on one Ru, it has 2 N at 1.76 to 1.80 Å and 1 C at 1.96 Å, where C had 2 N at 1.19 Å, and lies 1.3 Å off the site. At a charge of −1, with one unpaired electron and 69% of the atoms' spin on one Ru, it has 2 N at 1.73 Å and 1 C at 2.00 Å, where C had 2 N at 1.19 Å, and lies 1.2 Å off the site. At a charge of 0, with two unpaired electrons and 69% of the atoms' spin on one Ru, it has 2 N at 1.71 Å, where C had 2 N at 1.19 Å, and lies 1.1 Å off the site. At a charge of −4, it has 2 N at 1.87 to 2.03 Å and 2 C at 1.93 to 2.15 Å, where C had 2 N at 1.19 Å, and lies 1.8 Å off the site, and one N atom has moved 1.2 Å away from the defect's site. At a charge of +1, with one unpaired electron and 59% of the atoms' spin on one Ru, it has 2 N at 1.66 Å, where C had 2 N at 1.19 Å, and lies 1.0 Å off the site.", "The defect's own relaxation in DD-RSH-CAM gained 0.30 eV at +2, 0.12 eV at +1, 0.10 eV at 0, 0.13 eV at −1, 0.18 eV at −2, 0.25 eV at −3 and 0.29 eV at −4.", "At a charge of −1 the defect can capture a hole from the valence-band top, which frees 4.15 eV. The atoms then move, by 3.0 amu^½ Å in mass-weighted distance, and give 1.68 eV to phonons, so the emission peaks at 2.47 eV. Of that relaxation, 0.25 eV is the correction for the cell's size, mostly for the ions' polarisation beyond it. The motion and its forces are only those within the cell. By the forces that set off that motion, the phonons' mean energy is 75 meV, and so the Huang–Rhys factor is 22. That makes the band 0.83 eV wide at half its height in the cold, and 0.88 eV at 300 K. The two states' parabolas cross 0.91 eV up, which is the classical barrier to capture without light. Any error in DD-RSH-CAM's gap passes into these energies. Stiff modes rule the phonons' mean energy, so the Huang–Rhys factor is a lower bound. This isn't the light of a transition within Ru's own d or f shells, which wasn't calculated. This hybrid's light, as it's calculated here, wasn't checked against measurement.", "Where Ru has a partly filled d or f shell, its levels are less sure, since its starting structures and spins come from semilocal functionals, and a hybrid too can misplace such a shell. The search stops at a charge of −4, though the defect may have room for more electrons. So a level may be missing where the Fermi level is high.", "In the study in r²SCAN, the last hole at a charge of +2 is bound hardly more deeply, if at all, than one that traps itself in the perfect crystal, which gains 0.30 eV with its self-interaction avoided. So it may belong or pass to the host, and that charge may not be stable. In the study in r²SCAN, the last electron at a charge of −2 and −4 is bound hardly more deeply, if at all, than one that traps itself in the perfect crystal, which gains 1.38 eV with its self-interaction avoided. So it may belong or pass to the host, and those charges may not be stable.", "The search can miss holes that are trapped on separate anions, and the hybrid was given a further start for them only where its notes say so, on one choice of atoms. So a state with several holes may lie lower than any here, by some tenths of an eV or more, which would move or add levels on the valence band's side."]}, "run_times": ["HSE06 single point, with a search for lower states, in our DFT code, 2 runs (84 atoms): 262 to 1,264 s each on 8 vCPUs (AMD EPYC, Intel Xeon).", "HSE06 relaxation, with a search for lower states, in our DFT code, 12 runs (84 atoms): 236 to 4,326 s each on 8 vCPUs (AMD EPYC, Intel Xeon).", "HSE06 band edges of the host in our DFT code (14 atoms): 15 s on 16 vCPUs (AMD EPYC).", "HSE06 relaxation of the host's own cell in our DFT code (14 atoms): 46 s on 8 vCPUs (Intel Xeon).", "HSE06 band edges of the host in our DFT code (14 atoms): 40 s on 8 vCPUs (AMD EPYC).", "DD-RSH-CAM single point, with a search for lower states, in our DFT code, 2 runs (84 atoms): 283 to 1,688 s each on 8 vCPUs (AMD EPYC, Intel Xeon).", "DD-RSH-CAM relaxation, with a search for lower states, in our DFT code, 11 runs (84 atoms): 471 to 6,637 s each on 8 vCPUs (AMD EPYC, Intel Xeon).", "DD-RSH-CAM band edges of the host in our DFT code (14 atoms): 22 s on 16 vCPUs (AMD EPYC).", "DD-RSH-CAM relaxation of the host's own cell in our DFT code (14 atoms): 86 s on 8 vCPUs (AMD EPYC).", "DD-RSH-CAM band edges of the host in our DFT code (14 atoms): 120 s on 8 vCPUs (Intel Xeon).", "HSE06 single point of a reference in our DFT code, 2 runs (2 to 4 atoms): 26 to 31 s each on 8 vCPUs (AMD EPYC).", "r²SCAN single point, with a search for lower states, in our DFT code, 8 runs (84 atoms): 35 to 370 s each on 8 vCPUs (AMD EPYC, Intel Xeon).", "r²SCAN single point of a reference in our DFT code, 2 runs (2 to 4 atoms): 4 to 7 s each on 8 vCPUs (AMD EPYC).", "G₀W₀ of the host in our DFT code (14 atoms): 20 s on 16 vCPUs (Intel Xeon).", "G₀W₀ of a doped supercell in our DFT code, 3 runs (84 atoms): 90 to 158 s each on 16 vCPUs (Intel Xeon)."]}